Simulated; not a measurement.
{"title": "Cr dissolved in Ta", "series": ["Cr in elemental metals, between the sites", "Cr in elemental metals, on the host's site", "Guests in Ta, between the sites", "Guests in Ta, on the host's site"], "method": "Plane-wave PAW DFT in our DFT code, in a neutral periodic cell of the ideal crystal, of fixed size, at 0 K, with no zero-point energy or spin–orbit coupling. The learned potential PET-OMat-S 1.0 proposed starting structures, and gives none of the values. r²SCAN relaxed them with quicker settings: a 2×2×2 k-mesh, a smearing of 0.2 eV, coarser grids, larger cores for a host's late metals, and plane waves that fade out around 390 eV. r²SCAN's energies are single points at those structures, on a 5×5×5 mesh (interpolated from a coarser one) with that cutoff at 510 eV and a search for lower electronic and magnetic states, and are extrapolated from a smearing of 0.1 eV to none. PBEsol, RPBE and optB86b-vdW gave single points on the coarse mesh, with spin only where r²SCAN has moments and with those structures stretched to each one's own lattice, and take r²SCAN's correction for the mesh. Tantalum has 13 valence electrons.", "definitions": "A solution energy is that of putting one guest atom in the crystal, and is positive where that costs energy. The guest comes from body-centred cubic Cr, begun antiferromagnetic, whose atoms' moments, in μB, are 2.5 in r²SCAN, 0.0 in PBEsol, 1.4 in RPBE and 0.8 in optB86b-vdW. A removed host atom joins the host. A relaxation volume is by how much the defect would swell a free crystal, from the cell's pressure. The strain energy is roughly what that swelling would take off the solution energy, and hasn't been taken off. A route's highest saddle includes the making of any vacancy, and so is its activation energy in equilibrium, along its easiest direction. Routes and sites that aren't listed aren't compared, and may be lower.", "known_errors": "These solution energies haven't been checked against measurements. Fast diffusers' activation energies in Ti and Zr were on average 24% off the measured ones. That misses our mark for the values. In tests, a final mesh 1.6 times as dense moved 9 solution energies by 0.03 eV on average (0.9% of their size, and 0.06 eV at most). Cells of twice the size moved 15 solution energies by 0.05 eV on average (1.4% of their size, and 0.19 eV at most). VASP in our DFT code's place moved 9 solution energies by 0.01 eV on average (0.3% of their size, and 0.03 eV at most).", "host": {"name": "Ta", "structure": "body-centred cubic", "space_group": "Im-3m (229)", "r²SCAN lattice constants, Å": [3.305, 3.305, 3.305], "r²SCAN bulk modulus, GPa": 201, "supercell": "108 sites, at least 14.02 Å from their images"}, "sites": {"on the Ta site": {"solution energy, eV": {"r²SCAN": 0.65, "PBEsol": 0.45, "RPBE": 0.38, "optB86b-vdW": 0.42}, "agreement": "r²SCAN, PBEsol, RPBE and optB86b-vdW put it from 0.38 to 0.65 eV, a spread of 42% of r²SCAN's value.", "in r²SCAN": {"guest's nearest atoms' distances, Å": {"Ta": [2.76, 2.76, 2.76, 2.76, 2.76, 2.77, 2.77, 2.77, 3.33, 3.33, 3.33, 3.33, 3.33, 3.33]}, "guest's Bader charge, e": -0.22, "guest's Bader volume, Å³": 14.3, "guest's moment, μB": 0.0, "relaxation volume, Å³": -6.2, "those distances in the perfect crystal, Å": {"Ta": [2.86, 2.86, 2.86, 2.86, 2.86, 2.86, 2.86, 2.86, 3.31, 3.31, 3.31, 3.31, 3.31, 3.31]}, "guest's distance from the site, Å": 0.0, "largest move of a host atom, Å": 0.1, "strain energy of the fixed cell, eV": 0.01, "atoms around the guest (x y z from it, Å)": "Ta 1.60 1.60 -1.59; Ta 1.60 -1.60 -1.60; Ta -1.60 -1.60 -1.59; Ta -1.60 1.60 -1.59; Ta 1.60 1.60 1.60; Ta -1.60 1.60 1.60; Ta 1.60 -1.60 1.60; Ta -1.60 -1.60 1.60; Ta 3.33 0.00 0.00; Ta 0.00 -3.33 0.00; Ta -3.33 0.00 0.00; Ta 0.00 0.00 -3.33; Ta 0.00 3.33 0.00; Ta 0.00 0.00 3.33"}}, "added, as an interstitial": {"solution energy, eV": {"r²SCAN": 3.75, "PBEsol": 3.81, "RPBE": 3.51, "optB86b-vdW": 3.69}, "agreement": "r²SCAN, PBEsol, RPBE and optB86b-vdW put it from 3.51 to 3.81 eV, a spread of 8% of r²SCAN's value.", "in r²SCAN": {"form": "The guest lies off the sites, 1.41 Å from the nearest. Empty or shared sites: Ta (1.4 Å from the guest), Ta (1.5 Å from the guest). An atom of Ta lies off the sites, 2.22 Å from the guest. An atom of Ta lies off the sites, 2.23 Å from the guest.", "guest's nearest atoms' distances, Å": {"Ta": [2.22, 2.23, 2.61, 2.64, 2.76, 2.76, 2.87, 2.89]}, "guest's Bader charge, e": -0.71, "guest's Bader volume, Å³": 14.4, "guest's moment, μB": 0.0, "relaxation volume, Å³": 18.0, "atoms around the guest (x y z from it, Å)": "Ta -1.48 -1.06 -1.28; Ta 1.01 1.48 1.32; Ta 2.39 -0.69 -0.81; Ta 0.62 -2.44 0.77; Ta 0.63 0.90 -2.53; Ta -0.96 -0.68 2.50; Ta -0.96 2.58 -0.81; Ta -2.62 0.92 0.80; Ta 2.28 -0.74 2.45; Ta 0.69 -2.36 -2.48", "strain energy of the fixed cell, eV": 0.1}}}, "compared": {"lowest of these sites": {"r²SCAN": "Ta site", "PBEsol": "Ta site", "RPBE": "Ta site", "optB86b-vdW": "Ta site"}, "each route's highest saddle over the guest on its lowest site, eV": {"as an interstitial": {"r²SCAN": 3.44, "PBEsol": 3.62, "RPBE": 3.43, "optB86b-vdW": 3.53}}}, "run_times": ["r²SCAN relaxation of the perfect supercell, in our DFT code (108 atoms): 93 s on 16 vCPUs (AMD EPYC).", "r²SCAN single points at the full cutoff, on the fine mesh with a search for lower electronic states, and on the coarse mesh, in our DFT code (108 atoms): 830 s on 16 vCPUs (AMD EPYC).", "single points in PBEsol, RPBE, optB86b-vdW, in our DFT code (108 atoms): 248 s on 8 vCPUs (AMD EPYC).", "relaxations of a reference crystal or molecule in each functional, in our DFT code, 4 runs (1 to 2 atoms): 5 to 24 s each on 8 vCPUs (AMD EPYC).", "a search for single sites' forms with the learned potential PET-OMat-S 1.0, which only proposes structures (108 atoms): 45 s on 4 vCPUs (AMD EPYC).", "r²SCAN relaxations of one site, in our DFT code (108 atoms): 562 s on 8 vCPUs (Intel Xeon 6975P-C).", "r²SCAN single points at the full cutoff, on the fine mesh with a search for lower electronic states, and on the coarse mesh, in our DFT code, 3 runs (108 to 109 atoms): 34 to 59 s each on one H100.", "single points in PBEsol, RPBE, optB86b-vdW, in our DFT code, 2 runs (108 to 109 atoms): 12 to 17 s each on one H100.", "a search for forms and paths with the learned potential PET-OMat-S 1.0, which only proposes structures (109 atoms): 571 s on 8 vCPUs (Intel Xeon).", "a stretch of the search for the lowest path, which is many r²SCAN relaxations and elastic bands, in our DFT code (109 atoms): 300 s on one H100."]}